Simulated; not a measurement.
{"formula": "Ti2Rh2Zn", "space_group": "Immm", "property": "relaxed structure and formation energy", "method": {"name": "r²SCAN", "program": "dft", "known_error": "On alloys and other crystals with few anions or none in our tests, it missed measured formation enthalpies by 0.05 eV per atom and volumes by 1.5% on average. Its competing phases and elements may have used any of our builds. Put on one zero, their energies agreed within 0.13 meV per atom in nine of ten, but about one magnetic run in fifty ended in another state."}, "notes": ["A learned potential took the relaxation's first steps, and DFT finished it. No distortion of lower symmetry was looked for, except any that an order of spins or orbitals brings, so the crystal may be unstable against one.", "The hull is built from a list of measured and predicted phases of these elements, in the same method. Most of those were relaxed by a learned potential and then loosely by DFT, which in a few left the potential's cell as it was.", "In our tests the cohesive energies of 22 transition metals missed by 0.4 eV per atom on average, and a compound carries its elements' errors in proportion.", "The states at the Fermi level are averaged over about 0.1 eV.", "The formation energy is relative to ω-Ti (lower in r²SCAN than its usual form), fcc Rh and hcp Zn.", "Our list of phases has no other structure of this formula, so none was compared."], "structure": {"cell": {"a": 4.2, "b": 5.415, "c": 6.783}, "sites": [["Ti", "4i", 0, 0, 0.303], ["Rh", "4g", 0, 0.2636, 0], ["Zn", "2b", 0, 0.5, 0.5]], "relaxed_in": "r²SCAN", "before_relaxation": {"source": "a calculated one from the Alexandria database", "space_group": "Immm", "cell": {"a": 4.234, "b": 5.458, "c": 6.822}, "sites": [["Ti", "4i", 0, 0, 0.3037], ["Rh", "4g", 0, 0.2642, 0], ["Zn", "2b", 0, 0.5, 0.5]]}}, "values": {"formation_energy_eV_per_atom": -0.571, "energy_above_hull_meV_per_atom": 172, "cohesive_energy_eV_per_atom": 4.91, "band_gap_eV": 0.0, "states_at_fermi_level_per_eV_per_atom": 0.73, "unenhanced_sommerfeld_coefficient_mJ_per_K2_per_mol_of_atoms": 1.73, "density_g_per_cm3": 7.9, "volume_Å3_per_atom": 15.42, "magnetic_order": "none", "dimensions_of_bonding": 3, "is_polar": false, "nearest_neighbours_Å": {"Ti–Rh": 2.5, "Rh–Zn": 2.54}, "neighbours": {"Ti": "6 Rh (2 at 2.50 and 4 at 2.80 Å), 1 Ti at 2.67 Å and 4 Zn (2 at 2.94 and 2 at 3.02 Å)", "Rh": "6 Ti (2 at 2.50 and 4 at 2.80 Å), 2 Zn at 2.54 Å and 2 Rh at 2.56 and 2.85 Å", "Zn": "4 Rh at 2.54 Å and 8 Ti (4 at 2.94 and 4 at 3.02 Å)"}, "lowest_mixture_of_other_formulas": [{"formula": "TiRh2Zn", "space_group": "Fm-3m", "share_of_atoms": 0.571, "formation_energy_eV_per_atom": -0.856, "structure_is_from": "the Materials Project"}, {"formula": "Ti2Rh", "space_group": "I4/mmm", "share_of_atoms": 0.343, "formation_energy_eV_per_atom": -0.667, "structure_is_from": "the Materials Project"}, {"formula": "TiZn2", "space_group": "P6_3/mmc", "share_of_atoms": 0.086, "formation_energy_eV_per_atom": -0.29, "structure_is_from": "the Materials Project"}], "energy_above_that_mixture_meV_per_atom": 172}, "notes_on_the_results": {"notes": ["No lower state came from starting with parallel or opposed spins."]}, "run_times": {"relaxation_and_ground_state": ["The learned potential PET-MAD, first guess at the structure, which DFT may not use (5 atoms): 46 s on 4 vCPUs (AMD EPYC).", "r²SCAN single point, 10 runs: from 6 s (5 atoms, 576 k-points, light settings) to 29 s (5 atoms, 400 k-points, spin-polarised, light settings) on 4 vCPUs (Intel Xeon), summing to 2.4 min.", "r²SCAN single point, 2 runs (10 atoms, 288 k-points, spin-polarised, light settings): 13 to 14 s each on 16 vCPUs (Intel Xeon).", "r²SCAN relaxation (5 atoms, 576 k-points, 6 steps): 22 s on 4 vCPUs (Intel Xeon).", "r²SCAN single point with band energies (5 atoms, 576 k-points, bands at 424 k-points): 23 s on 4 vCPUs (Intel Xeon).", "Together these used 23 vCPU-minutes."]}}